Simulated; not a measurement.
{"formula": "CsRhUS3", "space_group": "Cmcm", "property": "plasma frequency and Fermi velocity", "method": {"name": "r²SCAN+rVV10", "program": "The DFT code and BoltzTraP2 26.3.1", "known_error": "In our tests on 28 metals, its plasma frequencies missed the measured ones by 13% in the median and were mostly too high, most of all in the magnets Fe and FeSn, at 1.7 and 2.6 times the measured."}, "notes": ["BoltzTraP2 interpolated the bands from 189 irreducible k-points. The sums over the Fermi surface are at 300 K, without spin–orbit coupling. The plasma frequency is Drude's, unscreened. All electrons are taken to have one mean free path λ, which isn't calculated. Correlations that make electrons heavier are left out.", "In reality an actinide's 5f bands are much changed by spin–orbit coupling and by correlation, which are left out, so these figures are only a rough guide wherever those bands reach the Fermi level.", "These are the figures of the magnetic order that is given, and can change much with that order.", "The remaining notes are on the crystal's structure and ground state.", "A partly filled 5f shell has several states in r²SCAN, and a calculation can end in one that is up to 0.1 eV per atom above the lowest, with another gap and another ranking of the magnetic orders.", "The ground state's moments on uranium are the spins alone, without the orbital moments that spin–orbit coupling brings. The real moments on uranium, and their order, may be quite different, or they may vanish.", "r²SCAN puts the filled 5f levels of uranium too high and the empty ones too low, which can close a gap.", "r²SCAN+rVV10 can give a metal moments that are too large, or that the real one lacks, and can choose the wrong order."], "caution": "Some of these results are doubtful; see the notes after them.", "structure": {"cell": {"a": 3.744, "b": 15.551, "c": 10.218}, "sites": [["Cs", "4c", 0, 0.2604, 0.25], ["Rh", "4c", 0, 0.5359, 0.25], ["U", "4a", 0, 0, 0], ["S", "4c", 0, 0.9487, 0.25], ["S", "8f", 0, 0.3805, 0.5511]], "relaxed_in": "r²SCAN+rVV10", "starting_structure": "a calculated one from the Open Quantum Materials Database"}, "values": {"plasma_frequency_eV": 1.49, "rms_fermi_velocity_1e5_m_per_s": 2.35, "resistivity_times_mean_free_path_1e-16_ohm_m2": 67.9, "lowest_plasma_frequency_eV": 0.1, "highest_plasma_frequency_eV": 2.54, "resistivity_times_mean_free_path_along_best_axis_1e-16_ohm_m2": 23.5, "resistivity_times_mean_free_path_along_worst_axis_1e-16_ohm_m2": null}, "ground_state": {"method": "r²SCAN+rVV10", "program": "dft", "energy_above_hull_meV_per_atom": 14, "magnetic_order": "antiferromagnetic"}, "notes_on_the_results": {"notes": ["The plasma frequency is 2.54 eV along a, 0.44 along c and 0.10 along b, with a root mean square of 1.49. On their own k-mesh, these sums have 0.38 states per eV and atom at the Fermi level.", "The resistivity times λ is 23.5 × 10⁻¹⁶ Ω m² along a, 681 along c and 9800 along b, with a harmonic mean of 67.9. A product of over 999 isn't given as a value, since it is only rough, and the k-mesh's noise can make it far too low.", "A plasma frequency under 0.2 eV may be mostly the k-mesh's noise.", "Its free electrons move almost only along one direction. Such a metal often opens a gap by a Peierls distortion, which needs a larger cell or less symmetry than the relaxation allows."]}, "run_times": {"this_property": ["r²SCAN+rVV10 single point with band energies, 5 runs (24 atoms, 160 k-points, spin-polarised): from 48 s (bands at 40 k-points) to 2.0 min (bands at 320 k-points) on 16 vCPUs (AMD EPYC), summing to 6.8 min.", "BoltzTraP2, band interpolation and Boltzmann transport, 3 runs (24 atoms, 28 bands): from 4 s (40 irreducible k-points) to 5 s (189 irreducible k-points) on 4 vCPUs (Intel Xeon), summing to 14 s.", "Together these used 1.8 vCPU-hours."]}}